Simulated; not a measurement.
{"formula": "YAg3P2S8", "space_group": "C2/c", "property": "effective masses", "method": {"name": "r²SCAN without spin–orbit coupling or phonons, as the bare bands' conductivity masses, averaged over each edge's carriers at 300 K", "program": "The DFT code and BoltzTraP2 26.3.1", "known_error": "We have no test on bands as narrow as its holes', whose masses depend strongly on the functional, and whose real carriers often hop as small polarons, while in our tests the electrons' masses of 12 semiconductors were 8% off HSE06's."}, "notes": ["A carrier's mass is the harmonic mean over directions.", "The distance to the next band is the least at one k-point, among the states within 0.1 eV of the edge.", "Coordinates of k are in the reciprocal axes of the conventional cell.", "The remaining notes are on the crystal's structure and ground state.", "r²SCAN puts Cu's and Ag's filled d levels too high, so such a compound's gap is typically 0.6 to 1.1 eV too narrow, and can close."], "structure": {"cell": {"a": 17.012, "b": 9.281, "c": 9.454, "beta": 123.32}, "sites": [["Ag", "4e", 0, 0.0681, 0.25], ["Ag", "8f", 0.151, 0.1138, 0.7749], ["Y", "4e", 0, 0.4672, 0.25], ["P", "8f", 0.098, 0.2575, 0.0679], ["S", "8f", 0.0419, 0.3224, 0.5803], ["S", "8f", 0.1251, 0.0527, 0.0235], ["S", "8f", 0.1346, 0.2636, 0.3123], ["S", "8f", 0.1684, 0.4057, 0.0195]], "relaxed_in": "r²SCAN", "starting_structure": "a calculated one from the Materials Project"}, "values": {"electron_mass_mₑ": 0.95, "electron_masses_by_direction_mₑ": {"along c": 0.72, "along b": 0.79, "normal to the bc plane": 1.9}, "electron_density_of_states_mass_mₑ": 1.5, "effective_density_of_conduction_states_at_300_K_per_cm3": 4.5e+19, "conduction_bottom_at": "near k = (0.7, 0, −0.44)", "distance_to_the_next_conduction_band_eV": 0.0, "hole_mass_mₑ": 4.1, "hole_masses_by_direction_mₑ": {"at 9° from c": 2.8, "at 9° from the normal to the bc plane": 3.4, "along b": 12}, "hole_density_of_states_mass_mₑ": 6.7, "effective_density_of_valence_states_at_300_K_per_cm3": 4.3e+20, "valence_top_at": "zone-boundary point k = (0.5, 0.5, −0.5)", "distance_to_the_next_valence_band_eV": 0.0}, "ground_state": {"method": "r²SCAN", "program": "dft", "energy_above_hull_meV_per_atom": 0, "magnetic_order": "none"}, "run_times": {"this_property": ["r²SCAN single point with band energies, 6 runs (28 atoms, 16 k-points): from 15 s (bands at 37 k-points) to 77 s (bands at 320 k-points) on 16 vCPUs, summing to 5.0 min.", "r²SCAN single point with band energies (28 atoms, 16 k-points, bands at 2 k-points): 11 s on 4 vCPUs (AMD EPYC).", "BoltzTraP2, band interpolation and Boltzmann transport (28 atoms, 7 bands, 721 irreducible k-points): 16 s on 4 vCPUs (AMD EPYC).", "Together these used 82 vCPU-minutes."]}}